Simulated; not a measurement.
{"property": "hyperfine couplings of a paramagnetic defect, as ESR and ENDOR would see them", "host": "wurtzite ZnO", "formula": "ZnO", "defect": "Ag on a site of Zn next to Na on a site of Zn", "symbol": "Ag_Zn–Na_Zn", "charge": 0, "spin_S": "1", "method": "Every coupling is calculated by DFT, and not measured, in the plane-wave PAW program VASP 6.6.1 (a patched build), with the tensors as in Szász, Hornos, Marsman and Gali (Phys. Rev. B 88, 075202). Each is under its method's name: the screened hybrid HSE06; DD-PBE0, an unscreened hybrid with a share of 1/ε∞ = 0.229 of exact exchange (with ε∞ from r²SCAN in our DFT code); the meta-GGA r²SCAN; or the GGA PBEsol. With less exact exchange a trapped carrier tends to spread further. The cell has 140 sites, on r²SCAN's lattice from our DFT code, with the Γ point alone, a cutoff of 400 eV and the PAW files Ag_sv_GW, Na_pv, O and Zn_GW. The starting structure and the spin came from an earlier search over sites, shapes and spins, in r²SCAN and HSE06 in our DFT code. HSE06 relaxed it at that spin, aiming at forces under 0.05 eV/Å. Each method was then made self-consistent at that one structure and spin, from HSE06's orbitals. To show the one k-point's error, which is probably smaller in the hybrids, PBEsol was also run on a 2×2×2 Monkhorst–Pack mesh. The contact term includes VASP's perturbative term for the core's polarisation at Ag and O, which VASP finds with a GGA's potential in every method. It leaves out the frozen core's polarisation at Na and Zn. No zero-field splitting is given, since this method can't give one for spins on heavier atoms or on separate anions. The calculation is scalar-relativistic, with no spin–orbit coupling, and so has no g shift and no orbital term. It has no vibrations either. Nuclear spins, moments and abundances are from EasySpin's table, after Stone (IAEA INDC(NDS)-0658 and 0650). For Zn the quadrupole moment is from Stone's later table (INDC(NDS)-0833).", "lab_check": "For transition-metal guests' own nuclei, the method missed its check against 28 measured couplings: HSE06's median error in a coupling's size was 39%, with 8 within 30%. DD-PBE0's was 39%, r²SCAN's 51% and PBEsol's 48%. Even the 16 d³ and d⁵ ions of V to Fe, which have little orbital moment, were all too small in size in HSE06, by 30 to 57%. The 5 d⁷ and d⁸ ions of Co, Ni and Cu, whose orbital term is left out, were all too large, by 15 to 216%. For nuclei other than transition-metal guests' own, the method passed its check against 73 measured couplings of 45 centres: HSE06's median error in a coupling's size was 7%, with 65 within 30%. DD-PBE0's was 7%, r²SCAN's 10% and PBEsol's 19%. HSE06's median error in 16 measured quadrupole couplings' sizes was 8%, and 58 of 71 centres had the point group of their source's model. Signs weren't checked, and many of the measured values were read from abstracts or from others' tables. Another 8 measured centres have no finished calculation.", "known_error": "In tests in HSE06 on a few centres, the largest coupling of the atom with the most spin changed by up to 7% in a cell twice as large (5 centres, in SiC, AlN, Si₃N₄ and HfO₂), by up to 3% with a higher cutoff and finer grids (9 centres), and by under 1% when relaxed further (10). In the first two of those tests, weaker couplings changed by up to 11% and 6%. All of those were at the Γ point. For five more centres in smaller cells of InGaZnO₄, In₂O₃ and ZnO, three of them at a mean-value point, the higher cutoff and finer grids changed none by over 4%. In narrower gaps the spin reaches further, and the errors are larger: for Se⁺ in Si, in PBEsol, 512 sites on a mesh changed the nearest Si's coupling by about 20%, and a weaker one by over a factor of two. Each PAW file was tested on a few small radicals or free ions, against all-electron X2C in PySCF in the same functional, with the coupling's operator by our own code. Each isotope below has VASP's error in a for the worst test with s-like spin, and for the worst with pure p or d spin, whose a comes from polarisation alone, where there was such a test. Those errors are percentages of the all-electron HSE06 value, and a positive one lies on the side away from zero. With p or d spin, much of r²SCAN's and PBEsol's difference from HSE06 in a is this error in the core's treatment, so b and the atoms' spins compare the functionals more fairly. The field gradients weren't tested in that way. Quadrupole couplings of B, Zn, Ga, Ge and In may be somewhat off. Searching 61 defects again, with three times the random moves, found a lower state at 7 of their 183 stable charges (4%).", "definitions": "Couplings are for H = S·A·I, with the state's whole spin S, and include the sign of the isotope's magnetic moment. The isotropic part a is the contact term. The axial part b is half of the dipolar principal value of largest size, so an axial tensor has a + 2b along its axis and a − b across it. At g = 2, 28.0 MHz splits a line by 1 mT. Vzz is the electric field gradient's principal value of largest size, and η is |Vxx − Vyy|/|Vzz|. In the methods other than HSE06, b and Vzz are from the principal values whose axes lie nearest to HSE06's. An atom's spin is the net spin, in electrons, of all the space that is nearer to it than to any other atom, so a vacancy's is shared among its neighbours. The parts by angular momentum are those within its PAW sphere, which misses much of a diffuse orbital and can take in some of a neighbour's. Places are in Å from the defect's middle. They and the axes are in the Cartesian frame of the primitive cell below. A small v is a vacancy.", "notes": ["Another state, with S = 0, was relaxed too, and in HSE06 lies 0.15 eV above this one.", "Spin lies in the d shell of Ag. Except in high-spin d⁵ and octahedral d³, the missing orbital term can change its couplings by up to a factor of three, or even their sign."], "structure_in_HSE06": {"in_words": "One Ag lies on a 4-fold site of Zn, with 4 O at 2.06 to 2.13 Å. One Na lies on a 4-fold site of Zn, with 4 O at 2.17 to 2.24 Å. Those two atoms are 3.20 Å apart.", "atoms_as_element_x_y_z_spin": ["Ag 0.01 -0.89 -1.33 0.60", "Na -0.01 0.89 1.33 0.00", "O 0.00 -1.26 0.70 0.43", "O 1.68 -2.01 -1.93 0.35", "O -1.68 -1.99 -1.94 0.35", "O -0.02 1.13 -2.01 0.08", "O -1.79 1.91 0.62 0.00", "O 1.77 1.91 0.62 0.00", "O -0.01 0.87 3.51 0.00"]}, "spin_on_all_atoms_by_element": {"HSE06": {"Ag": 0.6, "Na": 0.0, "O": 1.36, "Zn": 0.04}, "DD-PBE0": {"Ag": 0.6, "Na": 0.0, "O": 1.35, "Zn": 0.05}, "r²SCAN": {"Ag": 0.54, "Na": 0.0, "O": 1.33, "Zn": 0.14}, "PBEsol": {"Ag": 0.5, "Na": 0.0, "O": 1.31, "Zn": 0.19}, "PBEsol on the mesh": {"Ag": 0.51, "Na": 0.0, "O": 1.3, "Zn": 0.18}}, "isotopes": {"¹⁰⁷Ag": {"I": "1/2", "γ/2π_MHz/T": -1.731, "natural_abundance_percent": 51.839, "tests_on_radicals": {"with pure d spin": {"all_electron_a_in_HSE06_MHz": 108, "VASP's_error_percent": {"HSE06": 2}}, "with s-like spin": {"all_electron_a_in_HSE06_MHz": -1759, "VASP's_error_percent": {"HSE06": 1, "r²SCAN": 1, "PBEsol": 0}}, "VASP's_error_in_b_in_HSE06_percent": 1}}, "²³Na": {"I": "3/2", "γ/2π_MHz/T": 11.269, "Q_barn": 0.104, "natural_abundance_percent": 100.0, "tests_on_radicals": {"with s-like spin": {"all_electron_a_in_HSE06_MHz": 877, "VASP's_error_percent": {"HSE06": -3, "r²SCAN": -13, "PBEsol": -3}}}}, "¹⁷O": {"I": "5/2", "γ/2π_MHz/T": -5.774, "Q_barn": -0.0256, "natural_abundance_percent": 0.038, "tests_on_radicals": {"with s-like spin": {"all_electron_a_in_HSE06_MHz": -275, "VASP's_error_percent": {"HSE06": 3, "r²SCAN": 15, "PBEsol": 6}}, "with pure p spin": {"all_electron_a_in_HSE06_MHz": -58.8, "VASP's_error_percent": {"HSE06": 5, "r²SCAN": 69, "PBEsol": 19}}, "VASP's_error_in_b_in_HSE06_percent": 2}}, "⁶⁷Zn": {"I": "5/2", "γ/2π_MHz/T": 2.669, "Q_barn": 0.122, "natural_abundance_percent": 4.1, "tests_on_radicals": {"with s-like spin": {"all_electron_a_in_HSE06_MHz": 577, "VASP's_error_percent": {"HSE06": -2, "r²SCAN": -1, "PBEsol": 0}}, "VASP's_error_in_b_in_HSE06_percent": 3}}}, "about_the_shells": "No symmetry was imposed on the runs. The approximate point group has those of the crystal's operations that keep the nearby atoms within 0.07 Å (0.2 Å in a flexible network, if its bonds match), and the main spins and their couplings within 15%, in HSE06 or on a mesh if one was run. Spins and tensors are averaged over it, since the supercell and its k-point often have less symmetry than the defect. Where they split like nuclei by more than that, the group found is too low. A shell is the nuclei of one element that lie about as far from the defect's middle and whose principal values match within about 5% of the largest, by symmetry or by chance. Its values are their mean, and its place, neighbours and axis are those of one of them. Only the defect's own atoms, those with the most spin and the most strongly coupled are given, and none that lies nearly as close to the defect's image in the next cell. The values are for one frozen structure, whose spin can be gathered on fewer atoms than ESR finds. A real centre that hops or tunnels between like distortions shows their average, and one on another of the host's sites may differ.", "approximate_point_group": "Cs", "shells": [{"nucleus": "¹⁰⁷Ag", "count": 1, "role": "the defect's own and the one with the most spin in HSE06", "place_Å": "0.01 -0.89 -1.33", "neighbours": "4 O at 2.06 to 2.13 Å", "spin_on_each_atom": {"HSE06": 0.601, "DD-PBE0": 0.601, "r²SCAN": 0.538, "PBEsol": 0.502, "PBEsol on the mesh": 0.514}, "spin_in_its_sphere_in_HSE06": {"s": -0.013, "p": 0.013, "d": 0.572, "f": 0.002}, "isotropic_a_MHz": {"HSE06": 97.9, "DD-PBE0": 94.2, "r²SCAN": 60.6, "PBEsol": 33.8, "PBEsol on the mesh": 35.6}, "core's_part_of_a_in_HSE06_MHz": 11.9, "axial_b_MHz": {"HSE06": 5.96, "DD-PBE0": 5.94, "r²SCAN": 5.73, "PBEsol": 5.49, "PBEsol on the mesh": 5.15}, "principal_values_in_HSE06_MHz": [110, 92.6, 91.4], "axis_of_b_in_HSE06": "0.00 0.99 -0.17"}, {"nucleus": "²³Na", "count": 1, "role": "the defect's own", "place_Å": "-0.01 0.89 1.33", "from_the_nearest_atom_with_the_most_spin_Å": 3.2, "neighbours": "4 O at 2.17 to 2.24 Å", "spin_on_each_atom": {"HSE06": 0.001, "DD-PBE0": 0.001, "r²SCAN": 0.001, "PBEsol": 0.002, "PBEsol on the mesh": 0.002}, "isotropic_a_MHz": {"HSE06": -1.51, "DD-PBE0": -1.46, "r²SCAN": -1.7, "PBEsol": -1.33, "PBEsol on the mesh": -1.51}, "axial_b_MHz": {"HSE06": 0.55, "DD-PBE0": 0.55, "r²SCAN": 0.42, "PBEsol": 0.45, "PBEsol on the mesh": 0.5}, "principal_values_in_HSE06_MHz": [-2.32, -1.8, -0.41], "axis_of_b_in_HSE06": "0.00 0.97 0.25", "quadrupole_coupling_eQVzz/h_MHz": {"HSE06": 1.91, "DD-PBE0": 1.89, "r²SCAN": 1.5, "PBEsol": 1.36, "PBEsol on the mesh": 1.41}, "η_in_HSE06": 0.15}, {"nucleus": "¹⁷O", "count": 1, "place_Å": "0.00 -1.26 0.70", "from_the_nearest_atom_with_the_most_spin_Å": 2.06, "neighbours": "2 Zn at 1.95 Å, 1 Ag at 2.06 Å and 1 Na at 2.24 Å", "spin_on_each_atom": {"HSE06": 0.434, "DD-PBE0": 0.428, "r²SCAN": 0.359, "PBEsol": 0.314, "PBEsol on the mesh": 0.327}, "spin_in_its_sphere_in_HSE06": {"s": 0.009, "p": 0.371}, "isotropic_a_MHz": {"HSE06": -23.1, "DD-PBE0": -21.9, "r²SCAN": -31.8, "PBEsol": -14.1, "PBEsol on the mesh": -14.4}, "core's_part_of_a_in_HSE06_MHz": 30.1, "axial_b_MHz": {"HSE06": -32.6, "DD-PBE0": -32.1, "r²SCAN": -25.4, "PBEsol": -20.2, "PBEsol on the mesh": -20.1}, "principal_values_in_HSE06_MHz": [-88.4, 12.3, 6.8], "axis_of_b_in_HSE06": "0.00 0.20 0.98", "quadrupole_coupling_eQVzz/h_MHz": {"HSE06": -8.5, "DD-PBE0": -8.33, "r²SCAN": -6.37, "PBEsol": -5.0, "PBEsol on the mesh": -5.06}, "η_in_HSE06": 0.64}, {"nucleus": "¹⁷O", "count": 2, "place_Å": "1.68 -2.01 -1.93", "from_the_nearest_atom_with_the_most_spin_Å": 2.1, "neighbours": "3 Zn at 1.99 to 2.02 Å and 1 Ag at 2.10 Å", "spin_on_each_atom": {"HSE06": 0.355, "DD-PBE0": 0.35, "r²SCAN": 0.264, "PBEsol": 0.229, "PBEsol on the mesh": 0.233}, "spin_in_its_sphere_in_HSE06": {"s": 0.009, "p": 0.31}, "isotropic_a_MHz": {"HSE06": -24.6, "DD-PBE0": -23.3, "r²SCAN": -25.8, "PBEsol": -12.8, "PBEsol on the mesh": -12.3}, "core's_part_of_a_in_HSE06_MHz": 25.4, "axial_b_MHz": {"HSE06": -27.8, "DD-PBE0": -27.4, "r²SCAN": -19.4, "PBEsol": -15.5, "PBEsol on the mesh": -15.4}, "principal_values_in_HSE06_MHz": [-80.2, 4.83, 1.64], "axis_of_b_in_HSE06": "0.87 -0.36 -0.33", "quadrupole_coupling_eQVzz/h_MHz": {"HSE06": -6.17, "DD-PBE0": -6.04, "r²SCAN": -3.67, "PBEsol": -2.77, "PBEsol on the mesh": -2.78}, "η_in_HSE06": 0.05}, {"nucleus": "¹⁷O", "count": 1, "place_Å": "-0.02 1.13 -2.01", "from_the_nearest_atom_with_the_most_spin_Å": 2.13, "neighbours": "3 Zn at 1.96 to 1.97 Å and 1 Ag at 2.13 Å", "spin_on_each_atom": {"HSE06": 0.081, "DD-PBE0": 0.083, "r²SCAN": 0.102, "PBEsol": 0.108, "PBEsol on the mesh": 0.118}, "spin_in_its_sphere_in_HSE06": {"s": 0.001, "p": 0.071}, "isotropic_a_MHz": {"HSE06": -2.82, "DD-PBE0": -2.71, "r²SCAN": -7.31, "PBEsol": -2.86, "PBEsol on the mesh": -3.07}, "core's_part_of_a_in_HSE06_MHz": 5.92, "axial_b_MHz": {"HSE06": 3.97, "DD-PBE0": 4.05, "r²SCAN": 4.42, "PBEsol": 4.01, "PBEsol on the mesh": 2.93}, "principal_values_in_HSE06_MHz": [-8.69, 5.12, -4.88], "axis_of_b_in_HSE06": "0.00 0.86 -0.51", "quadrupole_coupling_eQVzz/h_MHz": {"HSE06": 1.58, "DD-PBE0": 1.61, "r²SCAN": 1.99, "PBEsol": 1.78, "PBEsol on the mesh": 1.42}, "η_in_HSE06": 0.38}, {"nucleus": "⁶⁷Zn", "count": 2, "place_Å": "3.26 -0.96 -1.27", "from_the_nearest_atom_with_the_most_spin_Å": 3.25, "neighbours": "4 O at 1.95 to 2.01 Å", "spin_on_each_atom": {"HSE06": 0.006, "DD-PBE0": 0.006, "r²SCAN": 0.009, "PBEsol": 0.011, "PBEsol on the mesh": 0.011}, "spin_in_its_sphere_in_HSE06": {"s": -0.003, "p": -0.002, "d": 0.011}, "isotropic_a_MHz": {"HSE06": -5.84, "DD-PBE0": -5.78, "r²SCAN": -5.82, "PBEsol": -4.1, "PBEsol on the mesh": -3.94}, "axial_b_MHz": {"HSE06": -0.67, "DD-PBE0": -0.69, "r²SCAN": -0.82, "PBEsol": -0.8, "PBEsol on the mesh": -0.77}, "principal_values_in_HSE06_MHz": [-7.18, -5.43, -4.92], "axis_of_b_in_HSE06": "0.01 -0.55 0.83", "quadrupole_coupling_eQVzz/h_MHz": {"HSE06": 9.73, "DD-PBE0": 9.7, "r²SCAN": 8.09, "PBEsol": 7.49, "PBEsol on the mesh": 7.43}, "η_in_HSE06": 0.36}, {"nucleus": "⁶⁷Zn", "count": 2, "place_Å": "1.68 -2.01 1.35", "from_the_nearest_atom_with_the_most_spin_Å": 3.35, "neighbours": "4 O at 1.95 to 1.96 Å", "spin_on_each_atom": {"HSE06": 0.005, "DD-PBE0": 0.006, "r²SCAN": 0.011, "PBEsol": 0.014, "PBEsol on the mesh": 0.014}, "spin_in_its_sphere_in_HSE06": {"s": -0.003, "p": -0.002, "d": 0.01}, "isotropic_a_MHz": {"HSE06": -5.61, "DD-PBE0": -5.54, "r²SCAN": -5.99, "PBEsol": -4.56, "PBEsol on the mesh": -4.6}, "axial_b_MHz": {"HSE06": -0.65, "DD-PBE0": -0.67, "r²SCAN": -0.8, "PBEsol": -0.76, "PBEsol on the mesh": -0.77}, "principal_values_in_HSE06_MHz": [-6.92, -5.3, -4.61], "axis_of_b_in_HSE06": "0.51 0.86 -0.05", "quadrupole_coupling_eQVzz/h_MHz": {"HSE06": 5.24, "DD-PBE0": 5.22, "r²SCAN": 4.65, "PBEsol": 4.45, "PBEsol on the mesh": 4.33}, "η_in_HSE06": 0.96}, {"nucleus": "⁶⁷Zn", "count": 2, "place_Å": "1.62 -1.93 -3.95", "from_the_nearest_atom_with_the_most_spin_Å": 3.25, "neighbours": "4 O at 1.95 to 2.02 Å", "spin_on_each_atom": {"HSE06": 0.003, "DD-PBE0": 0.004, "r²SCAN": 0.007, "PBEsol": 0.01, "PBEsol on the mesh": 0.01}, "spin_in_its_sphere_in_HSE06": {"s": -0.002, "p": -0.002, "d": 0.008}, "isotropic_a_MHz": {"HSE06": -4.6, "DD-PBE0": -4.55, "r²SCAN": -4.73, "PBEsol": -3.38, "PBEsol on the mesh": -3.35}, "axial_b_MHz": {"HSE06": 0.47, "DD-PBE0": 0.48, "r²SCAN": 0.57, "PBEsol": 0.56, "PBEsol on the mesh": 0.55}, "principal_values_in_HSE06_MHz": [-5.23, -4.91, -3.67], "axis_of_b_in_HSE06": "0.47 -0.30 0.83", "quadrupole_coupling_eQVzz/h_MHz": {"HSE06": 10.6, "DD-PBE0": 10.5, "r²SCAN": 8.83, "PBEsol": 8.15, "PBEsol on the mesh": 8.36}, "η_in_HSE06": 0.34}], "agreement_between_methods": {"about": "Each is against HSE06. The overlap is 1 − Σ|s − s′|/Σ(|s| + |s′|) over all atoms, and is 1 where their spins are the same. The counts and the mean are over the shells above that have a principal value of 5 MHz or more in HSE06, and the mean is of the changes' sizes, in the principal value whose axis lies nearest to that of HSE06's largest. DD-PBE0 has nearly HSE06's share of exact exchange in this host, so their agreement is little test.", "DD-PBE0": {"overlap_of_the_atoms'_spins": 0.99, "shells_with_the_same_sign_of_a": "7 of 7", "same_strongest_shell": true, "mean_change_in_the_largest_principal_value_percent": 1}, "r²SCAN": {"overlap_of_the_atoms'_spins": 0.84, "shells_with_the_same_sign_of_a": "7 of 7", "same_strongest_shell": false, "mean_change_in_the_largest_principal_value_percent": 18}, "PBEsol": {"overlap_of_the_atoms'_spins": 0.77, "shells_with_the_same_sign_of_a": "7 of 7", "same_strongest_shell": false, "mean_change_in_the_largest_principal_value_percent": 33}}, "host_crystal": {"space_group": "P6_3mc", "primitive_cell_Å": ["3.2354 0.0000 0.0000", "-1.6177 2.8020 0.0000", "0.0000 0.0000 5.2115"], "supercell_matrix": [[2, 4, -1], [1, -3, -1], [-4, -3, -1]], "nearest_image_Å": 12.4}, "run_times": ["a rough start in PBEsol or PBEsol+U, an HSE06 relaxation, and the couplings in HSE06 and then in the three other methods, and in PBEsol on a mesh, in VASP (140 atoms): 6,136 s on 32 vCPUs (AMD EPYC).", "a rough start in PBEsol or PBEsol+U and an HSE06 relaxation of the other state, in VASP (140 atoms): 1,493 s on 32 vCPUs (Intel Xeon)."]}